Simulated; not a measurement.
{"formula": "Ni5S8", "space_group": "F-43m", "property": "Bader charges", "method": {"name": "r²SCAN, with Bader's analysis of the density", "program": "our DFT code", "known_error": "In our tests on over 100 crystals, our DFT code's and VASP's mean charges of an element differed by 0.01 e in the median, and by about 0.3 e at most, in perchlorates, where our DFT code's match a calculation with all the electrons."}, "notes": ["Sites are numbered by element in the order of the structure's list, and are given only where an element's atoms differ by 0.05 e or more.", "A Bader charge is not an oxidation state: in a salt it's usually smaller, and in an alloy it also counts how the atoms share the space.", "Our own script averages the atoms' charges, and gives any maximum of the density on a bond between two like atoms of a non-metal or metalloid to those atoms.", "Electrons between the atoms, as in an electride, count as an atom's unless the density has a maximum there."], "structure": {"cell": {"a": 9.382}, "sites": [["Ni", "4a", 0, 0, 0], ["Ni", "16e", 0.3771, 0.3771, 0.3771], ["S", "16e", 0.1338, 0.1338, 0.1338], ["S", "16e", 0.6151, 0.6151, 0.6151]], "relaxed_in": "r²SCAN", "starting_structure": "a calculated one from the Alexandria database"}, "values": {"mean_charges_e": {"Ni": 0.7, "S": -0.44}, "charges_of_unlike_sites_e": {"Ni1": 0.55, "Ni2": 0.73, "S1": -0.5, "S2": -0.37}, "mean_basin_volumes_Å3": {"Ni": 9.8, "S": 19.7}}, "ground_state": {"method": "r²SCAN", "program": "our DFT code", "energy_above_hull_meV_per_atom": 59, "magnetic_order": "none"}, "run_times": {"this_property": ["Our DFT code, r²SCAN single point with Bader charges (13 atoms, 432 k-points): 24 s on 4 vCPUs (AMD EPYC)."]}}